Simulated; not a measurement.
{"formula": "HoAl3C3", "space_group": "P6_3/mmc", "property": "shifts of the vibrations at Γ with pressure", "method": {"name": "harmonic modes at Γ, from force constants by perturbation theory in r²SCAN, in cells with 1% less and more volume, with the shape and atoms relaxed", "program": "Our DFT code, with our own scripts for the modes and their slopes", "known_error": "In our tests on 14 insulators without moments, half of 62 measured slopes, all under 10 cm⁻¹ per GPa, were met within 0.4, and nine in ten within 1.1."}, "notes": ["A Grüneisen parameter is −d ln ν/d ln V, and a slope is that times the frequency over the bulk modulus, both at zero pressure and 0 K.", "A line whose frequency is imaginary or zero is given no shift.", "In our tests, two codes' Grüneisen parameters differed by up to 0.15 for lines above 170 cm⁻¹, and mostly by up to 0.4 for those from 90 to 150, and none under 90 was compared. For a line near 90 cm⁻¹ that pressure softens fast, they were −5.9 and −4.4.", "Polar modes are taken at their transverse frequencies.", "A negative frequency is an imaginary one.", "Our tests of these vibrations against measurement had no crystal with a partly filled 4f shell in the core.", "The remaining notes are on the crystal's structure and ground state.", "Ho is calculated as trivalent, with its 4f electrons held in the core, so their moment and levels are left out. Its PAW file is pslibrary's, regenerated with an added f projector that was set by agreement with VASP."], "caution": "Some of these results are doubtful; see the notes after them.", "structure": {"cell": {"a": 3.412, "c": 17.218}, "sites": [["Ho", "2a", 0, 0, 0], ["Al", "2c", "1/3", "2/3", 0.25], ["Al", "4f", "1/3", "2/3", 0.6337], ["C", "2d", "1/3", "2/3", 0.75], ["C", "4f", "1/3", "2/3", 0.0926]], "relaxed_in": "r²SCAN", "starting_structure": "a calculated one from the Materials Project"}, "values": {"highest_mode_slope_cm-1_per_GPa": 7.0, "highest_mode_gruneisen_parameter": 1.39, "least_gruneisen_parameter_of_modes_from_50_cm-1": 0.86, "modes": [{"frequency_cm-1": -13, "symmetry": "A2u", "allowed_in": "infrared", "gruneisen_parameter": null, "slope_cm-1_per_GPa": null, "kinetic_energy_and_motion": "Al 65%, C 35%"}, {"frequency_cm-1": 71, "symmetry": "E2u", "allowed_in": "neither Raman nor infrared", "gruneisen_parameter": 1.2, "slope_cm-1_per_GPa": 0.5, "kinetic_energy_and_motion": "Ho 92%"}, {"frequency_cm-1": 119, "symmetry": "B2u", "allowed_in": "neither Raman nor infrared", "gruneisen_parameter": 1.7, "slope_cm-1_per_GPa": 1.2, "kinetic_energy_and_motion": "Ho 86%"}, {"frequency_cm-1": 135, "symmetry": "E2g", "allowed_in": "Raman", "gruneisen_parameter": 1.4, "slope_cm-1_per_GPa": 1.1, "kinetic_energy_and_motion": "Al 75%, C 25%"}, {"frequency_cm-1": 136, "symmetry": "E1u", "allowed_in": "infrared", "gruneisen_parameter": 1.7, "slope_cm-1_per_GPa": 1.4, "kinetic_energy_and_motion": "Al 44%, Ho 40%, C 16%"}, {"frequency_cm-1": 185, "symmetry": "B1g", "allowed_in": "neither Raman nor infrared", "gruneisen_parameter": 1.34, "slope_cm-1_per_GPa": 1.5, "kinetic_energy_and_motion": "Al 86%"}, {"frequency_cm-1": 212, "symmetry": "E2u", "allowed_in": "neither Raman nor infrared", "gruneisen_parameter": 1.07, "slope_cm-1_per_GPa": 1.3, "kinetic_energy_and_motion": "Al 67%, C 25%"}, {"frequency_cm-1": 232, "symmetry": "E1g", "allowed_in": "Raman", "gruneisen_parameter": 1.01, "slope_cm-1_per_GPa": 1.4, "kinetic_energy_and_motion": "Al 79%, C 21%"}, {"frequency_cm-1": 259, "symmetry": "A2u", "allowed_in": "infrared", "gruneisen_parameter": 1.5, "slope_cm-1_per_GPa": 2.3, "kinetic_energy_and_motion": "Ho 41%, Al 33%, C 26%"}, {"frequency_cm-1": 261, "symmetry": "E1u", "allowed_in": "infrared", "gruneisen_parameter": 0.86, "slope_cm-1_per_GPa": 1.3, "kinetic_energy_and_motion": "Al 71%, C 28%"}, {"frequency_cm-1": 271, "symmetry": "E2g", "allowed_in": "Raman", "gruneisen_parameter": 0.89, "slope_cm-1_per_GPa": 1.4, "kinetic_energy_and_motion": "Al 76%, C 24%"}, {"frequency_cm-1": 328, "symmetry": "B1g", "allowed_in": "neither Raman nor infrared", "gruneisen_parameter": 1.26, "slope_cm-1_per_GPa": 2.4, "kinetic_energy_and_motion": "Al 80%, C 20%"}, {"frequency_cm-1": 385, "symmetry": "A1g", "allowed_in": "Raman", "gruneisen_parameter": 1.58, "slope_cm-1_per_GPa": 3.6, "kinetic_energy_and_motion": "Al 67%, C 33%"}, {"frequency_cm-1": 403, "symmetry": "B2u", "allowed_in": "neither Raman nor infrared", "gruneisen_parameter": 1.47, "slope_cm-1_per_GPa": 3.5, "kinetic_energy_and_motion": "Al 58%, C 29%"}, {"frequency_cm-1": 504, "symmetry": "A2u", "allowed_in": "infrared", "gruneisen_parameter": 1.08, "slope_cm-1_per_GPa": 3.2, "kinetic_energy_and_motion": "Al 63%, C 37%"}, {"frequency_cm-1": 528, "symmetry": "E1u", "allowed_in": "infrared", "gruneisen_parameter": 1.7, "slope_cm-1_per_GPa": 5.3, "kinetic_energy_and_motion": "C 72%, Al 28%; stretches Al–C"}, {"frequency_cm-1": 529, "symmetry": "E2u", "allowed_in": "neither Raman nor infrared", "gruneisen_parameter": 1.69, "slope_cm-1_per_GPa": 5.3, "kinetic_energy_and_motion": "C 72%, Al 28%; stretches Al–C"}, {"frequency_cm-1": 560, "symmetry": "E2g", "allowed_in": "Raman", "gruneisen_parameter": 1.63, "slope_cm-1_per_GPa": 5.4, "kinetic_energy_and_motion": "C 79%, Al 21%; stretches Al–C"}, {"frequency_cm-1": 561, "symmetry": "E1g", "allowed_in": "Raman", "gruneisen_parameter": 1.63, "slope_cm-1_per_GPa": 5.4, "kinetic_energy_and_motion": "C 79%, Al 21%; stretches Al–C"}, {"frequency_cm-1": 607, "symmetry": "B1g", "allowed_in": "neither Raman nor infrared", "gruneisen_parameter": 0.96, "slope_cm-1_per_GPa": 3.4, "kinetic_energy_and_motion": "C 84%, Al 16%"}, {"frequency_cm-1": 629, "symmetry": "B2u", "allowed_in": "neither Raman nor infrared", "gruneisen_parameter": 0.98, "slope_cm-1_per_GPa": 3.6, "kinetic_energy_and_motion": "C 65%, Al 35%"}, {"frequency_cm-1": 630, "symmetry": "A1g", "allowed_in": "Raman", "gruneisen_parameter": 0.99, "slope_cm-1_per_GPa": 3.7, "kinetic_energy_and_motion": "C 67%, Al 33%"}, {"frequency_cm-1": 728, "symmetry": "E1u", "allowed_in": "infrared", "gruneisen_parameter": 1.28, "slope_cm-1_per_GPa": 5.5, "kinetic_energy_and_motion": "C 72%, Al 28%; stretches Al–C"}, {"frequency_cm-1": 728, "symmetry": "E2g", "allowed_in": "Raman", "gruneisen_parameter": 1.28, "slope_cm-1_per_GPa": 5.5, "kinetic_energy_and_motion": "C 72%, Al 28%; stretches Al–C"}, {"frequency_cm-1": 787, "symmetry": "A2u", "allowed_in": "infrared", "gruneisen_parameter": 1.51, "slope_cm-1_per_GPa": 7.0, "kinetic_energy_and_motion": "C 89%; stretches Al–C"}, {"frequency_cm-1": 851, "symmetry": "B1g", "allowed_in": "neither Raman nor infrared", "gruneisen_parameter": 1.39, "slope_cm-1_per_GPa": 7.0, "kinetic_energy_and_motion": "C 82%, Al 18%; stretches Al–C"}], "bulk_modulus_GPa": 170, "percent_change_of_axes_for_1_percent_of_volume": {"a": 0.32, "c": 0.37}}, "ground_state": {"method": "r²SCAN", "program": "our DFT code", "energy_above_hull_meV_per_atom": 0, "magnetic_order_without_4f_moments": "none"}, "notes_on_the_results": {"notes": ["In frozen waves, with the same functional and other k-points, the mode nearest to the one at 13i cm⁻¹ lies at 5, so that frequency is doubtful.", "The lowest frequency is too near zero to tell whether the crystal would distort, since for such a vibration a real one under 60 cm⁻¹ can't be told from an imaginary one.", "Its harmonic spectrum, by frozen waves, has a mode of 99i cm⁻¹ at M, so the crystal may distort at 0 K, and all of this is for the undistorted structure.", "The remaining notes are on the crystal's structure and ground state.", "In r²SCAN, a gap as narrow as this crystal's is often half the real one, or less."]}, "run_times": {"this_property": ["Our DFT code, r²SCAN relaxation in a fixed cell, 5 runs (14 atoms, 363 k-points): from 5 s (3 steps) to 8 s (1 step) on 16 vCPUs (AMD EPYC), summing to 35 s.", "Our DFT code, r²SCAN DFPT Γ-point phonons with their ground state, 4 runs (14 atoms): from 77 s (162 k-points) to 4.5 min (675 k-points) on 16 vCPUs, summing to 12 min.", "Together these used 3.2 vCPU-hours."]}}